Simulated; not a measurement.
{"formula": "Ti6VBi", "space_group": "Amm2", "property": "relaxed structure and formation energy", "method": {"name": "r²SCAN", "program": "our DFT code", "known_error": "On magnetic metals in our tests, it missed measured formation enthalpies by 0.08 eV per atom and volumes by 2% on average. Its competing phases and elements may have used any of our builds. Put on one zero, their energies agreed within 0.13 meV per atom in nine of ten, but about one magnetic run in fifty ended in another state."}, "notes": ["A learned potential took the relaxation's first steps, and DFT finished it. No distortion of lower symmetry was looked for, except any that an order of spins or orbitals brings, so the crystal may be unstable against one.", "The values with spin–orbit coupling rest on a further run, with no atom moved and the spins started along c. All the others leave it out. In our tests on six compounds, our DFT code and VASP differed by 0.01 eV per atom on average in the coupling's effect on the formation energy.", "The hull is built from a list of measured and predicted phases of these elements, in the same method. Most of those were relaxed by a learned potential and then loosely by DFT, which in a few left the potential's cell as it was.", "In our tests the cohesive energies of 22 transition metals missed by 0.4 eV per atom on average, and a compound carries its elements' errors in proportion.", "Without spin–orbit coupling, which lowers free atoms of Tl, Pb, Bi and Po, the cohesive energy is too high.", "The states at the Fermi level are averaged over about 0.1 eV.", "A label such as Ti1 counts that element's sites, in the structure's order.", "The formation energy is relative to ω-Ti (lower in r²SCAN than its usual form), bcc V and rhombohedral Bi.", "Our list of phases has no other structure of this formula, so none was compared.", "r²SCAN can give a metal moments that are too large, or that the real one lacks, and can choose the wrong order."], "caution": "Some of these results are doubtful; see the notes after them.", "structure": {"cell": {"a": 4.657, "b": 6.501, "c": 9.512}, "sites": [["Ti", "2a", 0, 0, 0], ["Ti", "2b", 0.5, 0, 0.2416], ["Ti", "4d", 0, 0.2291, 0.2444], ["Ti", "4e", 0.5, 0.2291, 0.5023], ["V", "2a", 0, 0, 0.4879], ["Bi", "2b", 0.5, 0, 0.7627]], "relaxed_in": "r²SCAN", "before_relaxation": {"source": "a calculated one from the Alexandria database", "space_group": "Amm2", "cell": {"a": 4.461, "b": 6.716, "c": 9.429}, "sites": [["Ti", "2a", 0, 0, 0], ["Ti", "2b", 0.5, 0, 0.208], ["Ti", "4d", 0, 0.2185, 0.2447], ["Ti", "4e", 0.5, 0.2284, 0.4738], ["V", "2a", 0, 0, 0.4793], ["Bi", "2b", 0.5, 0, 0.7328]]}}, "values": {"formation_energy_eV_per_atom": -0.045, "energy_above_hull_meV_per_atom": 53, "cohesive_energy_eV_per_atom": 4.43, "band_gap_eV": 0.0, "states_at_fermi_level_per_eV_per_atom": 0.64, "unenhanced_sommerfeld_coefficient_mJ_per_K2_per_mol_of_atoms": 1.51, "density_g_per_cm3": 6.31, "volume_Å3_per_atom": 18.0, "magnetic_order": "antiferromagnetic", "kind_of_order_is_decided_in_this_method": true, "net_moment_μB_per_formula_unit": 0.0, "formation_energy_with_spin_orbit_eV_per_atom": -0.028, "band_gap_with_spin_orbit_eV": 0.0, "states_at_fermi_level_with_spin_orbit_per_eV_per_atom": 0.64, "dimensions_of_bonding": 3, "is_polar": true, "nearest_neighbours_Å": {"Ti–V": 2.75, "Ti–Ti": 2.76, "Ti–Bi": 2.88}, "neighbours": {"Ti1": "10 Ti at 2.76 to 3.27 Å, 2 Bi at 3.24 Å and 2 V at 3.25 Å", "Ti2": "10 Ti (8 at 2.76 to 2.89 and 2 at 3.27 Å), 2 Bi at 3.26 Å and 2 V at 3.30 Å", "Ti3": "2 V at 2.75 and 3.01 Å, 9 Ti at 2.76 to 3.38 Å and 2 Bi at 2.92 Å", "Ti4": "2 V at 2.77 Å, 9 Ti at 2.88 to 3.38 Å and 2 Bi at 2.88 and 2.89 Å", "V": "12 Ti at 2.75 to 3.30 Å", "Bi": "12 Ti at 2.88 to 3.26 Å"}, "shortest_distances_of_other_pairs_Å": {"V–Bi": 3.5}, "lowest_mixture_of_other_formulas": [{"formula": "Ti3Bi", "space_group": "C2/m", "share_of_atoms": 0.5, "formation_energy_eV_per_atom": -0.189, "structure_is_from": "our own calculations"}, {"formula": "Ti", "share_of_atoms": 0.312}, {"formula": "TiV2", "space_group": "I4/mmm", "share_of_atoms": 0.188, "formation_energy_eV_per_atom": -0.016, "structure_is_from": "Alexandria"}], "energy_above_that_mixture_meV_per_atom": 53}, "notes_on_the_results": {"notes": ["In a separate calculation of its elastic constants at 0 K, a strain lowered the structure's energy, so it came out mechanically unstable. These values are for it undistorted."]}, "run_times": {"relaxation_and_ground_state": ["The learned potential PET-OMat, first guess at the structure, which DFT may not use (8 atoms): 10 s on 4 vCPUs (AMD EPYC).", "Our DFT code, r²SCAN single point (8 atoms, 72 k-points, spin-polarised): 61 s on 4 vCPUs (Intel Xeon).", "Our DFT code, r²SCAN relaxation, 3 runs (spin-polarised): from 30 s (16 atoms, 140 k-points, 7 steps) to 3.5 min (16 atoms, 144 k-points, 10 steps) on 16 vCPUs, summing to 5.1 min.", "Our DFT code, r²SCAN single point, 8 runs (8 atoms, light settings): from 16 s (240 k-points) to 55 s (240 k-points, spin-polarised) on 4 vCPUs (Intel Xeon), summing to 4.5 min.", "Our DFT code, r²SCAN single point, 15 runs (spin-polarised): from 13 s (16 atoms, 120 k-points, light settings) to 90 s (16 atoms, 128 k-points, light settings) on 16 vCPUs, summing to 12 min.", "Our DFT code, r²SCAN single point with band energies (16 atoms, 320 k-points, bands at 162 k-points, spin-polarised): 2.1 min on 16 vCPUs (Intel Xeon).", "Our DFT code, r²SCAN single point with density of states (16 atoms, 105 k-points, 840-point k-mesh for the density of states, spin-polarised): 52 s on 16 vCPUs (Intel Xeon).", "Our DFT code, r²SCAN+SOC single point with density of states (16 atoms, 105 k-points, 840-point k-mesh for the density of states): 3.7 min on 16 vCPUs (Intel Xeon).", "Together these used 6.6 vCPU-hours."]}}